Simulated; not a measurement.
{"formula": "HfN", "space_group": "Fm-3m", "property": "relaxed structure and ground state", "method": {"name": "PBEsol", "program": "VASP 6.6.1", "in_general": "The crystal is relaxed with density functional theory in VASP, a plane-wave PAW code, using PBEsol, a GGA functional, with spin. DFT starts from a learned potential's guess (PET-MAD or PET-OMat) where that lies near the starting structure, and from the starting structure too where the guess goes far. A few collinear magnetic orders are tried wherever a moment survives, and the relaxation keeps the starting symmetry unless such an order lowers it. All this is at 0 K, for perfectly ordered crystals, without zero-point energy, spin–orbit coupling, a Hubbard U or long-range dispersion forces. VASP gives the energies, forces and stresses, and our own optimiser moves the atoms and the cell, with the stress corrected for the finite cutoff."}, "structure": {"cell": {"a": 4.504}, "sites": [["Hf", "4a", 0, 0, 0], ["N", "4b", 0.5, 0.5, 0.5]], "relaxed_in": "PBEsol", "starting_structure": "a measured one from the Crystallography Open Database", "before_relaxation": {"space_group": "Fm-3m", "cell": {"a": 4.518}, "sites": [["Hf", "4a", 0, 0, 0], ["N", "4b", 0.5, 0.5, 0.5]]}}, "values": {"volume_Å3_per_atom": 11.42, "density_g_per_cm3": 14.0, "formation_energy_eV_per_atom": -1.898, "band_gap_eV": 0.0, "magnetic_order": "none"}, "measured": ["Measured at an unlisted temperature: a = 4.518 Å (Rudy, Metallurgical Transactions 1, 1249, 1970; COD 1539063). The relaxed volume is 0.9% smaller."], "notes_on_the_results": {"notes": ["Relaxed HfN: space group Fm-3m, 2 atoms in the primitive cell, 11.42 Å³ per atom, 14.00 g/cm³", "Neighbours: Hf has 6 N at 2.25 Å and 12 Hf at 3.18 Å [HfN₆ octahedron]. N has 6 Hf at 2.25 Å.", "Formation energy: −1.898 eV per atom, from hcp Hf (space group P6_3/mmc) and N₂ molecules.", "Magnetism: no moments. No lower state came from starting with parallel spins.", "Band gap (PBEsol): none, so it is a metal. The density of states at the Fermi level, averaged over about 0.1 eV, is 0.30 per eV per atom."]}, "run_times": {"this_calculation": ["VASP, PBEsol single point, 3 runs (2 atoms, light settings): from 6 s (12×12×12 k-mesh) to 12 s (12×12×12 k-mesh, spin-polarised) on 16 vCPUs (AMD EPYC), summing to 26 s.", "The learned potential PET-OMat, finite-difference Hessian to precondition DFT's relaxation, 2 runs (2 atoms): 7 to 9 s each on 4 vCPUs (AMD EPYC).", "VASP, PBEsol relaxation, 2 runs (2 atoms, 3 steps): 19 s (17×17×17 k-mesh) and 22 s (2,000 k-points) on 16 vCPUs (AMD EPYC).", "VASP, PBEsol single point with band energies (2 atoms, 12×12×12 k-mesh, bands at 177 k-points): 15 s on 16 vCPUs (AMD EPYC).", "Together these used 23 vCPU-minutes."]}}